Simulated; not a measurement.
{"formula": "ScIr2Ga2", "space_group": "P4/mbm", "property": "magnetic moments under pressure", "method": {"name": "r²SCAN, from cells of slightly less and more volume with the shape and atoms relaxed, at 0 K", "program": "dft", "known_error": "In our tests of r²SCAN on three strongly magnetic metals, the net moment's fall with pressure was within 12% of the measured one in two of them, but three times too small in YFe₂, and in 29 crystals whose d ln m/d ln V was 1 or more, another meta-GGA found no magnetic order in half, and typically differed by a factor of two in the rest."}, "notes": ["The values leave out spin–orbit coupling."], "caution": "The crystal's structure or ground state is in some doubt; see the notes after the results.", "structure": {"cell": {"a": 7.342, "c": 2.857}, "sites": [["Sc", "2a", 0, 0, 0], ["Ir", "4h", 0.1736, 0.6736, 0.5], ["Ga", "4g", 0.375, 0.875, 0]], "relaxed_in": "r²SCAN", "starting_structure": "a calculated one from the Alexandria database"}, "values": {"log_moment_slope_with_log_volume": 1.24, "hydrostatic_bulk_modulus_GPa": 190}, "ground_state": {"method": "r²SCAN", "program": "dft", "energy_above_hull_meV_per_atom": 106, "magnetic_order": "ferromagnetic", "kind_of_order_is_decided_in_this_method": false}, "notes_on_the_results": {"notes": ["With 2% less and more volume (steps of 0.02 in ln V), and the shape and atoms relaxed, in the same magnetic order, the pressure changes by +3.98 and −3.62 GPa, which is a bulk modulus of 190 GPa. Each 1% of volume changes a by 0.35% and c by 0.30%.", "The integral of the spin density's size, which is 0.06 μB per atom, changes by −2.30% when squeezed and by +2.65% when stretched, so d ln m/d ln V is 1.24. The net moment changes by −0.003 and +0.004 μB per formula unit.", "The remaining notes are on the crystal's structure and ground state.", "The magnetic order is undecided, since the lowest states are too close to rank with confidence. DFT often gives a metal weak moments that the real one lacks, so this one's may not be real."]}, "run_times": {"this_property": ["r²SCAN relaxation in a fixed cell, 5 runs (10 atoms, 550 k-points, spin-polarised): from 8 s (1 step) to 50 s (4 steps) on 16 vCPUs, summing to 2.2 min."]}}